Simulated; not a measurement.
{"film": "amorphous Ga–Zn oxide (Ga:Zn = 1:2)", "defect": "a proton", "series": "Protons in whole cells of amorphous In–Ga–Zn oxides, from film to film", "method": "Plane-wave PAW DFT in our DFT code, at the one k-point (¼, ¼, ¼) and at the film's own fixed lattice. r²SCAN found the structures, with the middle of a smooth cutoff at 330 eV in the searches and then at 540 eV. HSE06, DD-PBE0 and HISS are single points at those structures, at 510 eV. DD-PBE0 has 1/ε∞ = 0.302 of exact exchange, by the film's calculated ε∞, and HISS is a double range-separated hybrid. An even number of electrons was relaxed without spin, and then tested for a lower magnetic state in r²SCAN, but not in the hybrids. \"HSE06, relaxed\" has each structure converged again in HSE06. The search alone was at the k-point (½, ½, ½). A site is named by the metals about its O in the perfect film. The proton was relaxed from three starts on every O, and from more on the lower ones, with no anneal of the film. The hydride was relaxed in holes throughout the cell, and again about the lowest. A minimum or a hop wasn't kept if its atoms that move over 0.5 Å are 20 or more, and form a chain across the cell, and so join their own images. A glass can relax for good when it's disturbed. So at low or limiting minima the defect was undone and the film relaxed, and any gain of over 0.05 eV was added back there, and at each minimum that is nearer to that film than to the first. That test can miss a gain, so a low site may still owe some of its depth to one. It can also find a gain that a form hadn't taken, which puts that form too high. At −1, H was also searched throughout the cell as a hydroxyl beside two electrons that metals trap, mostly by drawing two metals together as the O between them made way. That search was at (¼, ¼, ¼), and passed over any form whose undoing left the glass itself lower. Each such form has its own correction for images. It had no hops, so how fast it arises is unknown. The table's energies are r²SCAN single points at 540 eV on the search's structures. An O's lowest minimum may also be one that the search for hops came upon, and the low sites were searched hardest. The cell's lowest were relaxed again at 540 eV. A linear fit of ours, of the hybrids' energies to interatomic distances, then picked any further minima of charge +1 that a hybrid might put under the lowest, and up to three of those were converged too. One was passed over if it lay in another relaxed film, or if its own or a neighbour's undoing showed a gain in r²SCAN, or by that fit one of over half its depth in a hybrid. No value is the fit's. A formation energy has the Fermi level at the same method's conduction edge, with the atoms at rest, counts O from ½O₂ and H from ½H₂, and has Kumagai and Oba's correction for a charge's images, as the mean over the cell's converged structures at that charge. The level is the Fermi level at which the lowest forms that were found at the two charges tie, wherever they lie in the cell. It's counted from that edge, so one in the gap is negative. Lengths, charges and harmonic wavenumbers are r²SCAN's. In, Ga and Zn count as bonded to O within 2.65, 2.35 and 2.5 Å, and to H within 2.45, 2.2 and 2.25. A bond to O is broken or made if it passes that by 0.15 Å on both sides.", "film's_making": "The film is modelled by 7 cubic, periodic and stoichiometric cells of 156 atoms, with no surface and no hydrogen of their own. A learned potential cooled each from a melt, at 30 K/ps from 1,900 to 700 K, at no pressure. Most compositions were cooled more slowly, but those like this one then tend to crystallise. 1 more of this film's cells was dropped for beginning to crystallise. r²SCAN relaxed the cells to zero pressure, though a cube keeps a shear stress of about 1 GPa, and aged them: it put a vacancy (neutral, and +2) or a proton at each O, or a hydride beside each metal atom, relaxed, undid that and relaxed again, and kept any form that was over 0.04 eV lower with no O–O or metal–metal bond. A wider search can still find lower ones. A sputtered or ALD film isn't made so, and its structure may differ.", "known_errors": "In six cells of different compositions, r²SCAN's search for the proton went on with more starts at every O and about 70% more hops, which lowered the lowest site in one, by 0.06 eV. An anneal by a learned potential, of 32 ps at up to 900 K, then led to a deeper site in two, by 0.12 and 0.18 eV (9 and 15% of the long-range barrier), or in all six, by up to 0.5, if changes that span the cell count. None of those cells was of lowered density. Some of a site's depth in a hybrid may be a gain of the film's that r²SCAN lacks. The remaining tests were of defects at single sites in such films. Forms in five compositions were relaxed again in cells eight times as large, in r²SCAN at the lower cutoff and with no new search. Some bare vacancies then gave their electrons to the band, and fell by 0.4 to 1.5 eV (30% of r²SCAN's gap or more), so the small cell can hold forms that a film wouldn't. They were all three neutral ones whose filled level lay within 0.3 eV of the conduction edge, three of 13 from there to 0.7, and seven of nine at +1 within 0.6, but none of 13 deeper forms. With electrons kept at the defect, 39 levels moved by 0.05 eV (root mean square; 4% of that gap), and 81 formation energies by 0.06, but 20 others, in which more than five atoms move over 0.5 Å, by 0.18 (15%). At the same structures, 16 r²SCAN levels differed in VASP by 0.04 eV, and 40 formation energies by 0.07 (root mean squares; 3 and 5% of the gap). From each method's conduction edge, 29 levels lay on average 0.57 eV higher in r²SCAN than in the RPA with G₀W₀'s edge, and 0.40 higher in HSE06 (19 and 14% of G₀W₀'s gap). DD-PBE0's and HISS's differed from the RPA's by 2 and 5% of it (root mean squares), though their gaps are 17% wider. Those tests were made before the hydroxyl was searched at −1. With about twice the starts its energy stayed within 0.05 eV at 17 of 24 sites, fell at six, by up to 0.3 eV (about 25% of r²SCAN's gap), and rose at one, by 0.4. A site then also starts from the whole cell's other minima, which lowered about one in eight, by a median of 0.3 eV and up to 1.2. Others may be missed by as much. In cells eight times as large, 20 forms with two electrons trapped beside one H were relaxed again too. Five of the nine whose filled level lay over r²SCAN's conduction edge or within 0.3 eV of it gave them to the band, but none of 11 deeper ones. With their electrons kept, their levels moved by 0.05 eV (root mean square; 3% of r²SCAN's gap). With the hydroxyl, 13 r²SCAN levels differed in VASP by 0.02 eV (2% of the gap), and 11 lay on average 0.57 eV over the RPA's, HSE06's 0.36 over, DD-PBE0's 0.04 under and HISS's 0.06 over (19, 12, 1 and 2% of G₀W₀'s gap). The correction for images puts its whole charge at the H, which by a model of two point charges lowers its level by about 0.02 eV.", "lab_check": "We found no measured thermodynamic level or formation energy of this defect in an amorphous film, so those and their trends with composition are unchecked. r²SCAN and HSE06 make H a shallow donor in crystalline ZnO, In₂O₃ and β-Ga₂O₃, as H or muonium is observed to be, while DD-PBE0 and HISS put its (+1/−1) level 0.3 eV under β-Ga₂O₃'s conduction edge. In dense amorphous InGaZnO₄ each method makes the lowest H⁺ stabler than the lowest H⁻ up to the conduction edge, in all eight cells, and in HSE06 no neutral atom was stable at any of 58 sites, as measured carriers and muons imply. A hydroxyl beside two trapped electrons, which was searched after that check, is stabler than the cell's lowest H⁺ at the edge in one of them in DD-PBE0 and HISS, and in none in r²SCAN or HSE06. With no bar set, H⁻'s filled level there (at the 50 or so sites where it stood out from the valence band) was on average 27% shallower in HSE06 than a measured state that grows with H but may be OH's, and 3 to 6% deeper in HISS and DD-PBE0. Five of hydrogen's harmonic wavenumbers in crystalline ZnO and In₂O₃ were 5.3% from measured ones in r²SCAN (root mean square, with the stretches' anharmonicity taken out), which just misses our bar of 5%. HSE06's gap of amorphous InGaZnO₄ is 21% under measured ones, and DD-PBE0's and HISS's are 8 to 9% over.", "cell": {"name": "cell 6", "atoms": "Ga24 Zn48 O84", "side_Å": 12.54, "film's_density_g/cm³": 5.14, "defects_per_cm³": "5e+20"}, "table_in_r²SCAN": {"columns": "the O and its metals; and at its lowest minimum, H's distances to that O and to the next in Å, the furthest move of an atom of the film in Å, and the energy. Energies are in eV, over the table's lowest.", "rows": ["72 Ga2Zn2 0.975 2.11 1.0 0.89", "73 GaZn2 0.969 2.89 0.3 0.57", "74 GaZn2 0.983 1.77 0.6 0.81", "75 Ga2Zn 0.974 2.15 1.1 0.97", "76 GaZn2 0.997 1.77 0.4 0.49", "77 Zn4 0.973 2.40 1.6 0.67", "78 Zn4 0.997 1.73 1.0 0.42", "79 GaZn3 0.999 1.72 1.8 0.77", "80 Ga2Zn2 0.980 2.15 0.6 1.30", "81 Zn4 1.001 1.64 0.7 0.78", "82 Ga2Zn 0.986 2.00 1.3 0.95", "83 GaZn3 0.974 2.40 1.5 1.14", "84 GaZn3 0.994 1.81 0.8 0.88", "85 GaZn3 0.972 2.68 1.3 1.48", "86 Ga2Zn2 0.993 1.77 0.3 0.63", "87 GaZn2 0.980 1.88 1.3 0.78", "88 Ga2Zn 0.995 1.76 0.8 1.09", "89 GaZn3 0.984 1.83 1.0 0.71", "90 Ga2Zn 0.963 2.70 1.0 0.80", "91 GaZn2 0.985 1.84 1.1 0.47", "92 Ga3 1.046 1.47 1.3 0.35", "93 GaZn3 0.970 2.47 1.4 0.74", "94 Ga2Zn 1.021 1.62 0.3 0.97", "95 Ga2Zn 0.989 1.75 1.0 0.35", "96 GaZn2 1.038 1.49 1.3 0.33", "97 Ga3Zn 0.975 2.13 0.6 1.13", "98 GaZn3 0.971 2.46 0.9 1.13", "99 Ga3Zn 1.020 1.58 0.7 1.58", "100 GaZn2 0.992 1.68 0.9 0.00", "101 GaZn3 1.044 1.50 0.9 0.82", "102 GaZn3 1.017 1.62 0.8 1.00", "103 GaZn2 0.995 1.80 1.7 0.96", "104 Zn4 0.980 1.86 0.7 0.75", "105 Zn4 0.972 2.27 0.9 0.50", "106 GaZn2 0.991 1.94 0.3 0.83", "107 Ga2Zn 0.980 1.94 0.3 1.04", "108 Ga2Zn 0.984 2.06 0.7 0.79", "109 GaZn2 0.975 1.97 0.3 0.62", "110 GaZn3 1.004 1.63 1.1 1.04", "111 GaZn2 0.983 2.10 0.4 0.80", "112 GaZn3 0.990 1.87 1.6 0.97", "113 GaZn2 1.013 1.75 0.6 0.85", "114 GaZn3 0.999 1.66 1.0 0.64", "115 GaZn2 0.970 2.15 0.9 0.62", "116 Zn4 0.965 2.64 1.1 0.67", "117 Ga2Zn 0.979 1.98 1.1 0.61", "118 GaZn3 1.031 1.54 0.5 0.75", "119 GaZn3 1.024 1.62 0.8 1.30", "120 GaZn2 0.966 2.64 1.1 0.50", "121 GaZn2 0.973 2.48 0.3 0.56", "122 Zn3 0.977 2.18 0.2 0.31", "123 Ga2Zn2 0.978 2.24 1.3 1.13", "124 GaZn3 1.029 1.55 0.6 1.54", "125 GaZn3 0.969 2.35 1.1 1.54", "126 GaZn3 1.011 1.56 0.8 0.38", "127 Ga2Zn 1.011 1.73 0.4 1.40", "128 GaZn3 0.983 1.89 0.7 0.91", "129 GaZn2 0.980 2.00 1.0 0.51", "130 GaZn2 0.970 2.56 0.2 0.66", "131 Ga2Zn 1.004 1.64 0.8 1.07", "132 Zn4 0.999 1.67 0.9 0.88", "133 Zn4 0.982 1.91 1.2 0.46", "134 GaZn2 0.995 1.82 0.7 0.70", "135 GaZn3 0.973 2.17 1.3 0.68", "136 GaZn3 0.982 1.81 1.3 0.33", "137 Zn4 1.001 1.68 0.5 0.36", "138 GaZn2 0.978 2.00 0.4 0.66", "139 GaZn3 0.983 2.01 0.6 0.64", "140 GaZn3 1.008 1.74 0.8 1.25", "141 Ga2Zn 1.032 1.47 1.5 0.46", "142 Ga2Zn2 1.003 1.70 1.3 0.33", "143 Ga2Zn2 1.013 1.57 0.6 0.78", "144 Zn4 1.000 1.59 0.9 0.05", "145 Ga2Zn 1.016 1.60 0.3 1.29", "146 Ga2Zn 1.005 1.68 0.4 0.88", "147 GaZn2 0.975 2.26 1.3 0.63", "148 GaZn2 0.985 1.76 0.8 0.38", "149 GaZn3 0.977 2.42 1.2 0.84", "150 GaZn2 1.006 1.62 0.5 0.39", "151 GaZn2 0.998 1.78 0.3 0.26", "152 Ga2Zn2 0.989 1.65 0.5 0.57", "153 GaZn2 0.978 2.04 0.2 0.53", "154 GaZn2 0.975 2.20 0.5 1.02", "155 GaZn2 1.020 1.66 0.4 0.40"], "mean_eV": 0.76, "standard_deviation_eV": 0.33, "mean_by_metals_eV": {"Zn4": "0.55 at 10 sites", "GaZn2": "0.59 at 26 sites", "Ga2Zn2": "0.80 at 7 sites", "Ga2Zn": "0.91 at 14 sites", "GaZn3": "0.93 at 23 sites"}}, "cell's_gap_eV": {"r²SCAN": 1.54, "HSE06": 2.76, "DD-PBE0": 3.98, "HISS": 3.66, "HSE06, relaxed": 2.77}, "lowest_at_charge_+1": [{"site": "O 100 (GaZn2)", "its_metals_in_the_perfect_film_(and_how_many_O_each_has)": "Ga at 1.83 Å (4 O), Zn at 1.94 Å (4 O), Zn at 2.01 Å (4 O)", "hydrogen_is": "a hydroxyl", "hydrogen": [{"nearest_O_Å": 0.992, "next_O_Å": 1.67, "between_those_O_Å": 2.65, "nearest_O's_metals": "Ga at 1.88 Å (4 O), Zn at 1.96 Å (4 O)", "Bader_charge_e": 0.62}], "H's_wavenumbers_cm⁻¹": [3147, 1232, 840], "film's_change": {"furthest_move": "Zn by 0.95 Å", "move_over_0.5_Å": "1 Zn and 2 O", "bonds_broken": "1 Zn–O", "bonds_made": "1 Zn–O"}, "atoms_within_3.5_Å_xyz": "H 0.00 0.00 0.00; O -0.33 -0.51 -0.79; O 0.21 1.11 1.24; Zn -2.14 -1.00 -0.23; Ga 0.68 0.00 -2.30; Zn 1.01 2.28 0.04; Zn -1.61 1.68 1.29; O 1.92 1.13 -1.49; Ga 1.50 0.54 2.44; O 1.51 -1.32 2.25; O -1.66 -2.23 1.24; O -1.07 2.83 -0.49; Zn 0.12 -2.73 1.40; O -3.10 0.56 0.53; O -0.45 1.21 -3.16", "formation_energy_eV": {"r²SCAN": -0.77, "HSE06": -0.54, "DD-PBE0": -0.07, "HISS": -0.26, "HSE06, relaxed": -0.53}}, {"site": "O 144 (Zn4)", "its_metals_in_the_perfect_film_(and_how_many_O_each_has)": "Zn at 1.92 Å (4 O), Zn at 1.93 Å (4 O), Zn at 2.03 Å (4 O), Zn at 2.10 Å (4 O)", "hydrogen_is": "a hydroxyl", "hydrogen": [{"nearest_O_Å": 0.999, "next_O_Å": 1.59, "between_those_O_Å": 2.59, "nearest_O's_metals": "Zn at 1.98 Å (4 O), Zn at 2.00 Å (4 O), Zn at 2.07 Å (4 O)", "Bader_charge_e": 0.63}], "H's_wavenumbers_cm⁻¹": [3008, 1103, 1005], "film's_change": {"furthest_move": "Zn by 0.88 Å", "move_over_0.5_Å": "1 Zn", "bonds_broken": "1 Zn–O", "bonds_made": "2 Zn–O"}, "atoms_within_3.5_Å_xyz": "H 0.00 0.00 0.00; O -0.74 -0.23 0.64; O 1.05 0.38 -1.14; Zn -0.42 1.22 1.98; Zn -0.36 0.00 -2.39; Ga 2.46 -0.49 -0.25; Zn -2.45 -0.71 -0.41; Zn -0.75 -1.98 1.55; O 2.38 -0.06 1.50; O 1.01 2.45 1.41; O -2.17 -0.70 -2.33; O 2.39 -2.32 -0.59; O -2.44 -2.41 0.57; Zn 2.11 1.19 -2.50", "formation_energy_eV": {"r²SCAN": -0.72, "HSE06": -0.5, "DD-PBE0": -0.05, "HISS": -0.27, "HSE06, relaxed": -0.49}}], "lowest_H⁻_at_charge_−1,_from_146_starts": [{"hydrogen_is": "H on metal", "hydrogen": [{"nearest_O_Å": 2.399, "its_metals": "Zn at 1.61 Å (3 O), Zn at 1.67 Å (3 O)", "Bader_charge_e": -0.39}], "H's_wavenumbers_cm⁻¹": [1616, 1224, 442], "film's_change": {"furthest_move": "Zn by 0.75 Å", "move_over_0.5_Å": "2 Zn and 3 O", "bonds_broken": "2 Zn–O", "bonds_made": "2 Zn–O"}, "atoms_within_3.5_Å_xyz": "H 0.00 0.00 0.00; Zn -0.08 -0.22 -1.59; Zn -0.90 1.34 0.45; O -0.44 -1.68 1.66; Zn 1.48 -1.50 1.89; O 0.10 1.40 -2.59; O -2.65 1.21 -0.52; O 1.35 -1.40 -2.24; O -0.11 3.04 0.05; O -1.67 1.28 2.24; Zn -1.36 -0.54 2.92; O 1.71 1.94 2.10; O -1.41 -1.53 -2.66; O 2.74 -1.97 0.38", "formation_energy_eV": {"r²SCAN": 0.04, "HSE06": -0.18, "DD-PBE0": -0.68, "HISS": -0.51, "HSE06, relaxed": -0.19}}, {"hydrogen_is": "H on metal", "hydrogen": [{"nearest_O_Å": 2.428, "its_metals": "Zn at 1.57 Å (2 O), Zn at 1.73 Å (3 O)", "Bader_charge_e": -0.36}], "H's_wavenumbers_cm⁻¹": [1713, 1096, 462], "film's_change": {"furthest_move": "Zn by 1.08 Å", "move_over_0.5_Å": "3 Zn and 2 O", "bonds_broken": "3 Zn–O", "bonds_made": "2 Zn–O"}, "atoms_within_3.5_Å_xyz": "H 0.00 0.00 0.00; Zn 0.17 -0.17 -1.55; Zn -1.24 1.20 0.21; O -0.77 -1.89 1.31; Zn 1.16 -1.76 1.56; O 1.42 1.74 1.82; O -0.43 2.88 -0.24; O -2.01 1.06 1.96; O -0.08 1.19 -2.81; O 1.05 -1.60 -2.40; O -2.86 0.88 -0.86; Zn -1.69 -0.77 2.60; O 2.45 -2.28 0.09; Ga 1.11 3.15 0.73", "formation_energy_eV": {"r²SCAN": 0.1, "HSE06": -0.13, "DD-PBE0": -0.63, "HISS": -0.49, "HSE06, relaxed": -0.14}}], "level_(+1/−1)_with_H⁻_alone_at_−1,_from_the_conduction_edge_eV": {"r²SCAN": 0.4, "HSE06": 0.18, "DD-PBE0": -0.31, "HISS": -0.12, "HSE06, relaxed": 0.17}, "methods_agree_on_its_sign": false, "lowest_hydroxyls_beside_two_trapped_electrons_at_charge_−1,_from_375_starts": [{"hydrogen_is": "a hydroxyl", "hydrogen": [{"nearest_O_Å": 1.006, "next_O_Å": 1.66, "between_those_O_Å": 2.65, "nearest_O's_metals": "Zn at 2.06 Å (4 O), Zn at 2.10 Å (5 O), Zn at 2.12 Å (4 O)", "Bader_charge_e": 0.61}], "trapped_electrons": {"of_the_highest_filled_level": "Zn with 3 O has 17% (and gains 0.53 e), Zn with 3 O has 16% (and gains 0.42 e), Zn with 4 O has 7% (and gains 0.14 e)", "closest_of_those_metals": "Zn–Zn at 2.43 Å, against 2.67 in the perfect film"}, "H's_wavenumbers_cm⁻¹": [2923, 1238, 1016], "film's_change": {"furthest_move": "O by 1.92 Å", "move_over_0.5_Å": "1 O", "bonds_broken": "2 Zn–O", "bonds_made": "2 Zn–O"}, "atoms_within_3.5_Å_xyz": "H 0.00 0.00 0.00; O 0.89 -0.10 0.45; O -1.27 0.42 -0.98; Zn 1.14 -2.06 -0.29; Zn 0.62 1.45 1.78; Zn 2.24 0.58 -1.03; O -0.78 -2.06 1.26; Zn -0.90 2.27 -0.76; Zn -0.48 -0.43 -2.54; O 1.44 -0.93 -2.01; Ga -0.40 -1.00 2.70; O 0.58 2.86 0.45; O -1.02 0.76 2.70; Zn -2.96 -0.22 -0.40", "formation_energy_eV": {"r²SCAN": 0.23, "HSE06": 0.02, "DD-PBE0": -0.4, "HISS": -0.04, "HSE06, relaxed": 0.0}, "notes": ["Here, in r²SCAN, the highest filled level lies over the conduction edge or within 0.3 eV of it, so in a larger cell the band may take its electrons.", "The film doesn't go back once this form is undone, but in r²SCAN stays 0.16 eV over where it began, which could hide a gain of its own."]}, {"hydrogen_is": "a hydroxyl", "hydrogen": [{"nearest_O_Å": 0.966, "next_O_Å": 2.68, "between_those_O_Å": 3.07, "nearest_O's_metals": "Zn at 2.02 Å (4 O), Zn at 2.07 Å (4 O), Zn at 2.17 Å (4 O)", "Bader_charge_e": 0.57}], "trapped_electrons": {"of_the_highest_filled_level": "Ga with 3 O has 21% (and gains 0.73 e), Zn with 3 O has 18% (and gains 0.46 e)", "closest_of_those_metals": "Ga–Zn at 2.46 Å, against 3.14 in the perfect film"}, "H's_wavenumbers_cm⁻¹": [3744, 847, 692], "film's_change": {"furthest_move": "O by 2.44 Å", "move_over_0.5_Å": "1 O and 1 Zn", "bonds_broken": "1 Ga–O and 1 Zn–O", "bonds_made": "2 Zn–O"}, "atoms_within_3.5_Å_xyz": "H 0.00 0.00 0.00; O -0.76 -0.53 0.26; Zn -2.16 0.92 0.76; Zn -1.87 -0.75 -1.42; Zn -0.10 -2.17 1.52; O 0.58 1.43 2.19; O -0.98 0.67 -2.42; O -1.29 2.47 0.11; O 1.47 -2.61 0.44; Ga 0.22 2.82 1.09; Ga 1.42 -2.44 -1.48; Zn -1.07 2.49 -1.79", "formation_energy_eV": {"r²SCAN": 0.28, "HSE06": 0.03, "DD-PBE0": -0.43, "HISS": -0.16, "HSE06, relaxed": 0.02}, "notes": ["The film doesn't go back once this form is undone, but in r²SCAN stays 2.00 eV over where it began, which could hide a gain of its own."]}, {"hydrogen_is": "a hydroxyl", "hydrogen": [{"nearest_O_Å": 1.033, "next_O_Å": 1.46, "between_those_O_Å": 2.49, "nearest_O's_metals": "Ga at 1.99 Å (3 O), Zn at 2.01 Å (4 O), Zn at 2.08 Å (4 O)", "Bader_charge_e": 0.64}], "trapped_electrons": {"of_the_highest_filled_level": "Zn with 3 O has 19% (and gains 0.47 e), Ga with 3 O has 19% (and gains 0.75 e)", "closest_of_those_metals": "Zn–Ga at 2.44 Å, against 3.19 in the perfect film"}, "H's_wavenumbers_cm⁻¹": [2422, 1297, 1146], "film's_change": {"furthest_move": "O by 3.00 Å", "move_over_0.5_Å": "4 O and 3 Zn", "bonds_broken": "1 Ga–O and 5 Zn–O", "bonds_made": "6 Zn–O"}, "atoms_within_3.5_Å_xyz": "H 0.00 0.00 0.00; O 0.28 0.80 0.59; O -0.48 -1.08 -0.86; Ga -0.02 2.28 -0.72; Zn -0.53 0.49 2.40; Zn 2.13 0.20 1.34; Zn -2.41 -0.88 -0.75; Zn -0.14 -2.73 0.20; O 1.96 -1.72 1.25; Zn -0.48 -1.08 -2.72; O -1.17 -1.35 2.61; O -3.07 -0.02 0.87", "formation_energy_eV": {"r²SCAN": 0.27, "HSE06": 0.03, "DD-PBE0": -0.41, "HISS": -0.13, "HSE06, relaxed": 0.01}, "notes": ["The film doesn't go back once this form is undone, but in r²SCAN stays 1.71 eV over where it began, which could hide a gain of its own."]}], "that_level_with_the_lower_of_H⁻_and_a_hydroxyl_beside_two_trapped_electrons_eV": {"r²SCAN": 0.4, "HSE06": 0.18, "DD-PBE0": -0.31, "HISS": -0.12, "HSE06, relaxed": 0.17}, "methods_agree_on_that_one's_sign": false, "notes": ["In the search, the defect was undone at 98 minima of charge +1, and gains of up to 0.15 eV were added back at 50 of all 378."], "run_times": ["rough r²SCAN relaxations of a search, in our DFT code, 168 runs (156 to 157 atoms): 175 to 2,419 s each on 4 vCPUs (AMD EPYC, Intel Xeon).", "r²SCAN single points at the search's sites, with the search for lower states, in our DFT code, 4 runs (157 atoms): 41 to 118 s each on one H100.", "r²SCAN relaxation and single point, in our DFT code, 14 runs (156 to 157 atoms): 146 to 512 s each on 8 vCPUs (AMD EPYC, Intel Xeon).", "single points in HSE06, DD-PBE0, HISS, with the search for lower states, in our DFT code, 24 runs (156 to 157 atoms): 36 to 70 s each on one H100.", "HSE06 relaxation and single point, in our DFT code, 8 runs (156 to 157 atoms): 19 to 32 s each on one H100.", "single points in r²SCAN, HSE06, DD-PBE0, HISS, with the search for lower states, in our DFT code (156 atoms): 105 s on one H100.", "single points in HSE06, with the search for lower states, in our DFT code (156 atoms): 33 s on one H100.", "the whole cell's rough r²SCAN force constants, by finite differences, in our DFT code, 21 runs (157 atoms): 107 to 168 s each on one H100.", "r²SCAN saddle search and single point, in our DFT code, 16 runs (157 atoms): 220 to 816 s each on 8 vCPUs (AMD EPYC, Intel Xeon).", "HSE06 saddle search and single point, in our DFT code, 16 runs (157 atoms): 26 to 40 s each on one H100.", "the molecule H₂ in each method, in our DFT code (2 atoms): 42 s on one H200.", "r²SCAN force constants by finite differences, in our DFT code, 9 runs (157 atoms): 138 to 1,030 s each on 8 vCPUs (AMD EPYC, Intel Xeon).", "single points in HSE06, DD-PBE0, HISS, with the search for lower states, in our DFT code, 3 runs (157 atoms): 693 to 718 s each on 16 vCPUs (AMD EPYC, Intel Xeon).", "HSE06 relaxation and single point, in our DFT code, 3 runs (157 atoms): 363 to 1,127 s each on 16 vCPUs (AMD EPYC, Intel Xeon)."]}